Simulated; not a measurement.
{"series": "Core levels after a step on bare wurtzite ZnO(10-10): WF₆ loses one F after another, the first as it arrives from the gas", "what_changes": "the number of ligands already lost", "about": "These values are gathered from the members' own records, and the series may have further members that aren't given here. A pair of members is compared in the methods that have both. The methods disagree on it if two put it in opposite orders, each by more than any stated margin, and it's otherwise too close to tell if one is within that margin. Signs are counted likewise. A percentage is null where the mean size is within the margin. Agreement between methods doesn't show that they're right.", "quantities": [{"quantity": "W 4f7/2 binding energy from the clean face's vacuum level, in eV", "methods_and_checks": ["Plane-wave PAW DFT in VASP 6.6.1, as the difference of total energies with and without a core hole, corrected on a surface for the hole's periodic images. Each functional takes the same structure, which r²SCAN+rVV10 in our DFT code relaxed, mostly from a learned potential's proposal. Each element's binding energies are tied to one measured line, so the functionals' agreement on their size shows little, and it's their changes between members that test them. The runs have a frozen core, and on our test molecules r²SCAN's 2p shifts of Al, Si, P and S were on average 6 to 7% larger than all-electron PySCF's, by up to 0.6 eV, and some metals' were off by as large a share or more. A small shift whose initial- and final-state parts nearly cancel can be off by a larger one. A member with unlike atoms of an element gives the sort that its note names. Unless the quantity names an element, that atom can be of another element from one member to the next, as the one that binds comes first. Outside metals each face has its own zero, its vacuum level, so a change of binding energy between faces includes that of their potentials, and spectra wouldn't show it as it stands. Members can differ in their site and coverage, and their own records have the known errors."], "members": [{"member": "0", "note": "4f7/2 of W in F5W, bonded to 5 F, and to O of the surface; its own record has a doubt; its sort is unchecked against measurements. Its energy was slow to settle, probably as electrons drifted into a level that the hole pulls down, so every functional's value may include some or all of that transfer.", "r²SCAN": 41.82, "HSE06": 42.71, "PBEsol": 41.24}, {"member": "1", "note": "4f7/2 of W in F4W, bonded to 4 F, and to 2 O of the surface; its own record has a doubt; its sort is unchecked against measurements. Its energy was slow to settle, probably as electrons drifted into a level that the hole pulls down, so every functional's value may include some or all of that transfer.", "r²SCAN": 41.45, "HSE06": 42.18, "PBEsol": 40.95}], "agreement": {"margin": 0.1, "all methods": {"on_each_member's_sign": {"agree": 2, "disagree": 0}, "on_each_pair's_order": {"agree": 1, "disagree": 0}}, "HSE06 against r²SCAN": {"on_each_member's_sign": {"agree": 2, "disagree": 0}, "on_each_pair's_order": {"agree": 1, "disagree": 0}, "mean_difference": 0.81, "mean_absolute_difference_as_percent_of_the_mean_size": 1.9, "mean_absolute_difference_in_changes_between_members_as_percent_of_their_mean_size": 43.2}, "PBEsol against r²SCAN": {"on_each_member's_sign": {"agree": 2, "disagree": 0}, "on_each_pair's_order": {"agree": 1, "disagree": 0}, "mean_difference": -0.54, "mean_absolute_difference_as_percent_of_the_mean_size": 1.3, "mean_absolute_difference_in_changes_between_members_as_percent_of_their_mean_size": 21.6}}}, {"quantity": "F 1s binding energy from the clean face's vacuum level, in eV", "methods_and_checks": ["Plane-wave PAW DFT in VASP 6.6.1, as the difference of total energies with and without a core hole, corrected on a surface for the hole's periodic images. Each functional takes the same structure, which r²SCAN+rVV10 in our DFT code relaxed, mostly from a learned potential's proposal. Each element's binding energies are tied to one measured line, so the functionals' agreement on their size shows little, and it's their changes between members that test them. The runs have a frozen core, and on our test molecules r²SCAN's 2p shifts of Al, Si, P and S were on average 6 to 7% larger than all-electron PySCF's, by up to 0.6 eV, and some metals' were off by as large a share or more. A small shift whose initial- and final-state parts nearly cancel can be off by a larger one. A member with unlike atoms of an element gives the sort that its note names. Unless the quantity names an element, that atom can be of another element from one member to the next, as the one that binds comes first. Outside metals each face has its own zero, its vacuum level, so a change of binding energy between faces includes that of their potentials, and spectra wouldn't show it as it stands. Members can differ in their site and coverage, and their own records have the known errors."], "members": [{"member": "0", "note": "1s of F, bonded to 2 Zn of the surface; its sort is unchecked against measurements", "r²SCAN": 688.97, "HSE06": 688.87, "PBEsol": 688.96}, {"member": "1", "note": "1s of F, bonded to 3 Zn of the surface; its own record has a doubt; its sort is unchecked against measurements", "r²SCAN": 690.22, "HSE06": 690.12, "PBEsol": 690.13}], "agreement": {"margin": 0.1, "all methods": {"on_each_member's_sign": {"agree": 2, "disagree": 0}, "on_each_pair's_order": {"agree": 1, "disagree": 0}}, "HSE06 against r²SCAN": {"on_each_member's_sign": {"agree": 2, "disagree": 0}, "on_each_pair's_order": {"agree": 1, "disagree": 0}, "mean_difference": -0.1, "mean_absolute_difference_as_percent_of_the_mean_size": 0.0, "mean_absolute_difference_in_changes_between_members_as_percent_of_their_mean_size": 0.0}, "PBEsol against r²SCAN": {"on_each_member's_sign": {"agree": 2, "disagree": 0}, "on_each_pair's_order": {"agree": 1, "disagree": 0}, "mean_difference": -0.05, "mean_absolute_difference_as_percent_of_the_mean_size": 0.0, "mean_absolute_difference_in_changes_between_members_as_percent_of_their_mean_size": 6.4}}}, {"quantity": "shift from the substrate's own line, of a surface atom that the species has changed, in eV", "methods_and_checks": ["Plane-wave PAW DFT in VASP 6.6.1, as the difference of total energies with and without a core hole, corrected on a surface for the hole's periodic images. Each functional takes the same structure, which r²SCAN+rVV10 in our DFT code relaxed, mostly from a learned potential's proposal. Each element's binding energies are tied to one measured line, so the functionals' agreement on their size shows little, and it's their changes between members that test them. The runs have a frozen core, and on our test molecules r²SCAN's 2p shifts of Al, Si, P and S were on average 6 to 7% larger than all-electron PySCF's, by up to 0.6 eV, and some metals' were off by as large a share or more. A small shift whose initial- and final-state parts nearly cancel can be off by a larger one. A member with unlike atoms of an element gives the sort that its note names. Unless the quantity names an element, that atom can be of another element from one member to the next, as the one that binds comes first. Outside metals each face has its own zero, its vacuum level, so a change of binding energy between faces includes that of their potentials, and spectra wouldn't show it as it stands. Members can differ in their site and coverage, and their own records have the known errors."], "members": [{"member": "0", "note": "2p3/2 of surface Zn bonded to 3 O, and to F of the species; the mean of 1 at 0.26 and 2 at 0.77 in r²SCAN; its sort is unchecked against measurements", "r²SCAN": 0.6, "HSE06": 0.67, "PBEsol": 0.55}, {"member": "1", "note": "2p3/2 of surface Zn bonded to 2 O, and to 2 F of the species; its own record has a doubt; its sort is unchecked against measurements", "r²SCAN": 0.88, "HSE06": 0.94, "PBEsol": 0.8}], "agreement": {"margin": 0.1, "all methods": {"on_each_member's_sign": {"agree": 2, "disagree": 0}, "on_each_pair's_order": {"agree": 1, "disagree": 0}}, "HSE06 against r²SCAN": {"on_each_member's_sign": {"agree": 2, "disagree": 0}, "on_each_pair's_order": {"agree": 1, "disagree": 0}, "mean_difference": 0.065, "mean_absolute_difference_as_percent_of_the_mean_size": 8.8, "mean_absolute_difference_in_changes_between_members_as_percent_of_their_mean_size": 3.6}, "PBEsol against r²SCAN": {"on_each_member's_sign": {"agree": 2, "disagree": 0}, "on_each_pair's_order": {"agree": 1, "disagree": 0}, "mean_difference": -0.065, "mean_absolute_difference_as_percent_of_the_mean_size": 8.8, "mean_absolute_difference_in_changes_between_members_as_percent_of_their_mean_size": 10.7}}}]}